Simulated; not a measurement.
{"film": "MoSi2", "face": "tetragonal MoSi₂(110)", "precursor": "MoO2Cl2", "co_reactants": ["SiH3CH3"], "about": "A calculated cycle of thermal atomic layer deposition (ALD), in growth on one face of the film itself, so it says nothing of nucleation on another material. Its values are calculated, and use a measurement only where they say so. The precursor and the process may never have been tried, and volatility wasn't calculated. * marks an adsorbed species, (g) a gas and (s) a solid. Formulas show which atoms are joined, and no multiple bonds.", "caveat": "In rev-vdW-DF2's tests of this slab with Cl, CO and an adatom, a finer k-mesh than the energies' moved an energy of adsorption by up to 0.005 eV (0.2%), a wider cell (where the site was the same) by 0.007 eV (0.3%), and more held layers by 0.04 eV (2.1%), where the percentages are of those energies' mean size. The film is taken to be this form of the crystal, though it may grow in another, or be amorphous.", "series": ["Thermal ALD on tetragonal MoSi₂(110) with SiH3CH3, in which the metal's precursor changes", "Thermal ALD on tetragonal MoSi₂(110) from MoO2Cl2, in which the co-reactant changes", "Thermal ALD from MoO2Cl2 and SiH3CH3, in which the film or its face changes"], "conditions": "MoO2Cl2 at 10 Pa for 2 s, then SiH3CH3 at 100 Pa for 10 s, each followed by 5 s in vacuum.", "method": {"slab": "The slab was cut from the crystal at rev-vdW-DF2's lattice (a = 3.215, c = 7.867 Å), and is 6.8 Å thick, with its lowest 50% of atoms held and Mo and Si outermost. In rev-vdW-DF2 its surface energy is 8% above that of the lowest face that was tried, (112), at chemical potentials midway between those of the film's equilibria with its two neighbouring solids.", "dft": "Plane-wave PAW DFT in our DFT code. Each adsorbed fragment and each step was calculated alone on a slab about 11 to 14 Å wide. Learned potentials proposed poses and paths, and rev-vdW-DF2 gave the structures and the adsorbates' harmonic vibrations. r²SCAN+rVV10, optB88-vdW and RPBE are single points on those. optB88-vdW is close kin to rev-vdW-DF2, so their agreement shows little. RPBE has no dispersion, and can leave a molecule unbound on those structures, which acts as a false barrier to its landing, so its kinetics means little for bulky precursors.", "network": "The steps were listed by rule: the loss of each ligand, the scissions of small fragments, chosen transfers of H and of ligands, and the ways to volatile products. A step outside that list may be faster. A metal complex or silane that any of our cycles doses is taken only in the pose in which it lands, even where a step makes it on the face. Some have a form that is lower by 0.2 to about 2 eV, so such a step can be far too slow. No step here joins C* to C2*, which can matter. ", "rates": "Harmonic transition-state theory, on the adsorbates' own modes less a saddle's lowest, with those under 50 cm⁻¹ raised to that, and ideal gases with their full entropy. There's no tunnelling, and equivalent paths count once. Diffusion and a molecule's landing in its adsorbed state are assumed to have no barrier. An atom joins or leaves a solid, with no barrier, as a bare adatom. On a flat face a lone one usually lies well above the solid, so the last ligand may leave more easily at a real step or island. A metal atom can also do so with one of the face's O, as at a kink, and in a further run with one halogen. Either can give etching, which may or may not be real. Where DFT's layers of a compound film's own elements, or of Al or Zn, gather into islands, atoms also pass straight between those and the solids, which can speed etching as well as growth, though a step's values are a lone adatom's. Other atoms first have to leave theirs.", "simulation": "Our own mean-field rate equations, with 15 sites a nm² and nothing fitted to measurements, ran from the clean face for up to 100 cycles. Residues can go on building up for thousands, so even a growth that isn't marked as still changing may later fall, or stop. By-products never return, one with a metal, Si or B but no C or H leaves no faster than its vapour pressure in that functional allows (where it isn't also a reactant, and the calculated solids and 100 Pa of O2 can make it up; RPBE's is often many powers of ten above the others', and can give false etching), and the face keeps its structure. In a cycle, residues stay on top and block the face, and a solid that their chemical potentials favour is only noted. The precursor was also run by itself, on the steps that all its cycles on this face share, and once more with its metal's carbides, nitrides, oxides and phosphides free to grow and one atomic layer of the film within reach. Any carbon of its own can also become graphite, with no barrier, in a third such run, and in no other. In those three its own O, and its N except on a nitride, are crowded as its other fragments are. No other solid has a surface of its own, so the model can miss the growth of an oxide that ends a real window. The cycles ended sooner only where they repeated exactly, or were very slow to integrate. Any others are marked as still changing if their deposit varied by over 5% plus 0.005 atoms a nm² in the last 30, unless they swing. A swing's mean can depend on the time steps. The metal and each calculated compound of the film's two elements can grow, with no barrier to nucleation or to mixing, though a bare metal atom reaches a compound only through its pure solid, and one atomic layer of the earlier film can react in each cycle, or in the whole of a reactant's run by itself. Many windows rest on that depth. Si or B that nothing takes up stays adsorbed, so its dose limits itself by assumption. Bare foreign adatoms that are under 1e-20 a site name no solid, unless the face also holds islands of them, or bare carbon chains.", "crowding": "A fragment's binding weakens as in DFT's layers of it, or of one with the same two or more atoms other than H, and steeply beyond the densest, which a small cell can make too sharp for a large ligand. Any other, and NH3, is raised by the layer's spreading pressure times its van der Waals footprint, and if it's volatile by at most its binding. Any attraction in DFT's layers is left out, unless single atoms gather into islands. A gas with a calculated vapour pressure counts as volatile above 1e-4 Pa, a sharp switch that can itself start or stop the growth. Only this cycle's own layers lend their curves, so another cycle on this face may crowd the same fragment differently. A molecule that may lie on top of the layer takes almost no room, so one that evaporates slowly can pile up past a layer. A metal complex's saddle is raised as its reactants are, and any other by the mean of its two sides. There are no hydrogen bonds between unlike species, so NH3 and H2O are hindered too much. In 5678 of our rev-vdW-DF2 calculations of a fragment or a saddle in a layer of another, made after this rule was chosen, the mean rise was 0.52 eV, and 0.80 eV by this rule, whose mean error was 0.50 eV (77% of the rises' mean size). 40% of those layers were of O, CO, Cl or F, and 75% on pure metals. A full layer can jam, since a step's products need their whole size in it, which can give a false lack of growth. Growth can be very sensitive to those sizes: making one residue 7% smaller cut one cycle's a hundredfold, and giving fragments that differ only in H their own sizes, in place of one, moved some onsets by over 200 K, in several functionals alike. The model also assumes that H crowds only H, that bare metal atoms crowd only each other, that a co-reactant's own O, N, halogen, Si, B, Al or Zn species crowd only each other (but for O beside a halide or oxide precursor), and that all the rest crowd each other. In DFT's layers those groups do crowd each other. The assumption stands in for a real layer's defects and for reactions on top of it, so the groups' amounts can add up to more than a real face holds. One further run has a single group."}, "checks_against_measurements": ["This model missed our pass mark against published processes (70% of each outcome right, and temperatures within 50 K, better than guessing their median and 75% in order). So did an earlier version, whose cases guided its changes. It ran at its own doses, on flat faces, and is fitted to no case, but wasn't built blind to any. Growth counted, self-limited or not, at any temperature that the paper tried, unless one foreign solid stayed favoured. The figures are rev-vdW-DF2's. Its new cases are too few for a pass. Of 6 processes that grew the metal, it grew it in 3, but all of those are just old cases with one more dose. In 6 that grew an oxide or a nitride, it grew no metal, but nothing else either. For 7 precursors, its temperatures of decomposition were a mean 219 K from the published ones (42% of the absolute temperature; +162 K with its sign), or 120 K (23%; +40 K) if their carbon can become graphite, against 85 K for guessing their median. Many of the published ones are only upper bounds, and one is disputed. On the old cases, which are no test of the changes, it grew the metal in 19 of the 24 that did (RPBE in 4, and rev-vdW-DF2 in 2 if every adsorbate crowds every other), and wrongly in 3 of the 11 that didn't. It was off by 78 K (16%; +58 K) in 18 lowest reported temperatures of growth, against 47 K for guessing, and by 267 K (50%; +255 K) in 8 of decomposition, or 126 K (24%; +37 K) with graphite, against 86 K. Temperatures outside 50 to 650 °C count as those ends, and without graphite 9 of the 15 precursors didn't decompose below 650 °C. Most of the processes that grew the metal burn the ligands of Ru, Rh or Ir, and none confirms the model's growth from a chloride, or of a silicide or an aluminide.", "The model also missed our pass mark on published processes for Co, Cu, Ni, Pt, W and four nitrides, with no silicide or aluminide among them. They were listed beforehand, but the model was then changed after runs on closely related cycles, and a few weren't calculated. In rev-vdW-DF2 it grew the metal in 13 of 15 that did (7 if every adsorbate crowds every other, and 4 in RPBE), though two of those were only a Cu precursor's own decomposition. The count stayed at 13 until more of nitrogen's steps were added, which made it 14, but that came after these results had been seen, so the gain is no test. It grew the metal in just 2 of 12 more that had been set aside as poorer tests. It grew a conducting nitride in 2 of 10 that did, and only from 450 °C. Of 28 that gave an oxide, another nitride or nothing, it wrongly grew the conductor in 11 (4 with that crowding), and nothing in 14. With O₂ or O₃ as the only co-reactant, all 12 processes of Co, Cu, Ni and W really gave oxides, but it gave the metal in 7. It was off by a mean 122 K (23% of the absolute temperature; +89 K with its sign) in 11 lowest reported temperatures of growth, most of all on the nitrides, against 79 K for guessing their median. In 11 temperatures of decomposition, many only bounds and none on Cu or Ni, it was off by 264 K (51%; +264 K), or 135 K (26%; +84 K) with graphite, against 66 K. Those figures count as 650 °C the 2 that didn't grow below that, and the 7 that didn't decompose (1 with graphite).", "Against the tabulated enthalpies of 26 whole reactions of 12 precursors (halides, carbonyls and RuO₄), for each molecule of precursor, the mean absolute error was 1.57 eV (47% of the mean size) in rev-vdW-DF2, 1.59 (47%) in r²SCAN+rVV10, 1.94 (57%) in optB88-vdW and 1.76 (52%) in RPBE. Every one was too far uphill in every method, so the methods' spread doesn't show this error. VASP repeated three of them in all but RPBE, and was a further 0.05 to 0.36 eV uphill (2% to 13% of the error). In rev-vdW-DF2, 93 differences between them of over 0.3 eV (5.1 on average) were 15% off, and 95% had the right sign. So rev-vdW-DF2 missed our pass mark (0.5 eV and 15%). For 3 that burn two precursors' ligands, the mean absolute error was 5.53 eV (8.9% of the mean size) in rev-vdW-DF2, 4.46 (7.1%) in r²SCAN+rVV10, 5.67 (9.1%) in optB88-vdW and 4.88 (7.8%) in RPBE. So rev-vdW-DF2 missed our pass mark (the same).", "Against 15 barriers of small molecules on Ru, Rh, Ir and NiAl, derived from measurements (three are those of functionals that match molecular beams, one of them RPBE), the mean absolute error was 0.41 eV (46% of the mean size) in rev-vdW-DF2, 0.50 (55%) in r²SCAN+rVV10, 0.35 (39%) in optB88-vdW and 0.16 (18%) in RPBE. On average rev-vdW-DF2 put the 7 from the gas 0.56 eV (77%) too low, the 5 splittings on the surface 0.29 eV (31%) too low and the 3 recombinations 0.28 eV (22%) too high. In rev-vdW-DF2, 29 differences between them of over 0.2 eV (0.87 on average) were 58% off, and 86% had the right sign. So rev-vdW-DF2 missed our pass mark (0.2 eV and 25%, with differences under 50% off and 85% right in sign). RPBE met it. Trends between faces are barely tested. No measured case had a halogen, a precursor or a large ligand, or was on Mo or a silicide.", "Against 9 binding energies of H, O and small molecules on Ru, Rh and Ir, derived from measurements, the mean absolute error was 0.33 eV (29% of the mean size) in rev-vdW-DF2, 0.49 (43%) in r²SCAN+rVV10, 0.33 (29%) in optB88-vdW and 0.29 (25%) in RPBE. In rev-vdW-DF2, all of them were too strong. RPBE's error is mostly that of NH₃ and two alkanes, which it binds too weakly or not at all. In rev-vdW-DF2, 7 differences between them of over 0.2 eV (0.61 on average) were 25% off, and 100% had the right sign. So rev-vdW-DF2 missed our pass mark (0.2 eV and 25%, with differences under 50% off and 85% right in sign). Trends between faces are barely tested. No measured case had a halogen, a precursor or a large ligand, or was on Mo or a compound."], "this_network": {"fragments": 78, "steps": {"with a saddle": 123, "with no saddle on their lowest proposed path": 4, "with an estimated top": 4, "dropped, since a fragment of theirs falls apart by itself": 1}, "layers": 16}, "how_steps_are_given": "Each functional's list is the reaction energy and the barrier (electronic, in eV), and log10 of the rate constant per second at 200, 300 and 400 °C. All are for the bare face, and count from reactants that lie apart, so crowding changes them. A rate is the constant times each reactant's coverage, and a landing's is for one site at its dose's pressure. The bonds and the prefactor are rev-vdW-DF2's, and the prefactor goes with the electronic barrier at 300 °C. The lists of fastest steps rank only scissions, chosen transfers and desorption, and not additions or most other reverse steps, which may be faster.", "cycle": {"simulation": "rev-vdW-DF2's at 250 °C", "outcome": "self-limited growth, with solid C favoured", "its last cycle's balance for each Mo atom, to two figures, without traces but with side reactions, which an endless supply of gas can make huge": "1.6 MoO2Cl2(g) + 2.6 SiH3CH3(g) → MoSi2(s) + 0.57 MoOCl3(g) + 0.2 SiHCl3(g) + 0.37 SiCl2(g) + 2.5 CO(g) + 7.7 H2(g)", "doubt": "For its gases to leave at 250 °C, the model's crowding has to weaken their binding: MoOCl3's by at least 2.4 eV. On a real face they may stay, or react in another way.", "route": "One closed route along that cycle's net flows, for one unit of MoSi2. Others run beside it, so its net reaction needn't be the balance.", "net": {"reaction": "5/3 MoO2Cl2(g) + 8/3 SiH3CH3(g) → MoSi2(s) + 2/3 MoOCl3(g) + 2/3 SiCl2(g) + 8/3 CO(g) + 8 H2(g)", "electronic energy, and free energy at 200, 300 and 400 °C with each gas at 1 bar, in eV": {"rev-vdW-DF2": [5.3, -0.08, -0.99, -1.92], "r²SCAN+rVV10": [5.93, 0.55, -0.36, -1.29], "optB88-vdW": [5.73, 0.35, -0.56, -1.49], "RPBE": [5.74, 0.36, -0.55, -1.48]}, "agreement": "The functionals agree on the sign at 300 °C, where they differ by up to 0.63 eV, or 102% of its mean size.", "by_other_methods": {"about": "Enthalpy at 298 K, partly from measurement. The gases and the solid's free atoms are in each method, in Gaussians, with rev-vdW-DF2's vibrations. The atoms condense by their elements' measured enthalpies of sublimation (CRC Handbook, 2000), and a compound forms from its elements in rev-vdW-DF2. It has no spin–orbit coupling, whose lowering of a heavy atom would put deposition further downhill. No rate or simulation uses it. Against the tabulated enthalpies of 12 reductions of gaseous halides and oxides by H₂, the mean absolute error was 0.46 eV (20% of the mean size) in ωB97M-V, 0.55 (23%) in ωB97M(2) and 0.35 (15%) in CCSD(T). So ωB97M-V missed our pass mark (0.5 eV and 15%). On the 26 reactions by which the slabs' methods were checked, the mean absolute error was 0.72 eV (21% of the mean size) in ωB97M-V, 0.85 (25%) in ωB97M(2) and 0.32 (9.4%) in CCSD(T). On the 3 that burn ligands, the mean absolute error was 1.68 eV (2.7% of the mean size) in ωB97M-V, 1.68 (2.7%) in ωB97M(2) and 0.32 (2.1%) in CCSD(T) (on the 1 that gave a value). No scored case had Rh or Ir.", "enthalpy_at_25_°C_eV": {"CCSD(T)": 2.51, "ωB97M-V": 2.23, "ωB97M(2)": 3.35}}}, "doses": [{"dose": "MoO2Cl2", "sum": "5/3 MoO2Cl2(g) + 2/3 Si* → 2/3 MoOCl3(g) + MoO2* + 2/3 SiCl2(g) + 2/3 O*", "steps": [{"step": "MoO2Cl2(g) → MoO2Cl2*", "times": "5/3", "rev-vdW-DF2": [-3.71, 0.0, 3.8, 3.7, 3.7], "r²SCAN+rVV10": [-3.93, 0.0, 3.8, 3.7, 3.7], "optB88-vdW": [-3.74, 0.0, 3.8, 3.7, 3.7], "RPBE": [-1.93, 0.0, 3.8, 3.7, 3.7]}, {"step": "MoO2Cl2* → MoOCl2* + O*", "times": "2/3", "rev-vdW-DF2": [-0.3, 0.36, 9.5, 10.1, 10.6], "r²SCAN+rVV10": [-0.39, 0.31, 9.9, 10.5, 10.9], "optB88-vdW": [-0.31, 0.41, 8.9, 9.6, 10.1], "RPBE": [-0.09, 0.4, 9.0, 9.7, 10.2], "bonds_at_the_saddle": "Mo–O 2.28 Å", "log10_prefactor": 13.2}, {"step": "MoO2Cl2* → MoO2Cl* + Cl*, with no saddle by assumption", "note": "Many starts of MoO2Cl2* fell apart as they relaxed on the learned potential PET-MAD, so the simulation lets it split and rejoin with no saddle, beside any path that has one. DFT didn't test that.", "reaction_energy_eV": {"rev-vdW-DF2": 0.06, "r²SCAN+rVV10": 0.14, "optB88-vdW": 0.08, "RPBE": -0.08}}, {"step": "MoO2Cl* → MoO2* + Cl*", "rev-vdW-DF2": [0.03, 4.3, 5.7, 6.8], "r²SCAN+rVV10": [0.03, 0.91, 3.0, 4.7, 5.9], "optB88-vdW": [0.0, 0.76, 4.6, 6.0, 7.0], "RPBE": [0.0, 0.87, 3.4, 5.0, 6.2], "bonds_at_the_saddle": "Mo–Cl 3.81 Å", "log10_prefactor": 12.7}, {"step": "MoOCl2* + Cl* → MoOCl3*", "times": "2/3", "rev-vdW-DF2": [-0.1, 0.28, 10.1, 10.6, 10.9], "r²SCAN+rVV10": [-0.07, 0.23, 10.6, 11.0, 11.3], "optB88-vdW": [-0.01, 0.32, 9.6, 10.2, 10.6], "RPBE": [-0.16, 0.13, 11.6, 11.9, 12.1], "bonds_at_the_saddle": "Mo–Cl 3.37 Å", "log10_prefactor": 13.0}, {"step": "MoOCl3* → MoOCl3(g)", "times": "2/3", "rev-vdW-DF2": [4.63, 4.63, -28.9, -20.5, -14.6], "r²SCAN+rVV10": [4.69, 4.69, -29.5, -21.0, -15.0], "optB88-vdW": [4.57, 4.57, -28.3, -20.0, -14.2], "RPBE": [2.73, 2.73, -8.7, -3.8, -0.4], "log10_prefactor": 20.2}, {"step": "Cl* + Si* → SiCl*", "times": "2/3", "rev-vdW-DF2": [0.42, 7.7, 8.5, 9.1], "r²SCAN+rVV10": [0.35, 0.54, 6.9, 7.9, 8.6], "optB88-vdW": [0.45, 0.48, 7.5, 8.4, 9.0], "RPBE": [0.19, 0.48, 7.5, 8.4, 9.0], "bonds_at_the_saddle": "Si–Cl 2.66 Å", "log10_prefactor": 12.6}, {"step": "SiCl* + Cl* → SiCl2*", "times": "2/3", "rev-vdW-DF2": [0.3, 0.42, 7.6, 8.4, 9.0], "r²SCAN+rVV10": [0.27, 0.44, 7.5, 8.3, 8.9], "optB88-vdW": [0.32, 0.44, 7.5, 8.3, 8.8], "RPBE": [0.35, 0.5, 6.8, 7.7, 8.4], "bonds_at_the_saddle": "Cl–Si 2.73 Å", "log10_prefactor": 12.2}, {"step": "SiCl2* → SiCl2(g)", "times": "2/3", "rev-vdW-DF2": [2.53, 2.53, -8.9, -4.4, -1.3], "r²SCAN+rVV10": [2.92, 2.92, -13.1, -7.8, -4.2], "optB88-vdW": [2.46, 2.46, -8.2, -3.8, -0.8], "RPBE": [1.74, 1.74, -0.6, 2.5, 4.6], "log10_prefactor": 17.8}]}, {"dose": "SiH3CH3", "sum": "MoO2* + 8/3 SiH3CH3(g) + 2/3 O* → MoSi2(s) + 8/3 CO(g) + 8 H2(g) + 2/3 Si*", "steps": [{"step": "SiH3CH3(g) → SiH3CH3*", "times": "8/3", "rev-vdW-DF2": [-1.36, 0.0, 5.1, 5.0, 5.0], "r²SCAN+rVV10": [-1.48, 0.0, 5.1, 5.0, 5.0], "optB88-vdW": [-1.22, 0.0, 5.1, 5.0, 5.0], "RPBE": [-0.53, 0.0, 5.1, 5.0, 5.0]}, {"step": "SiH3CH3* → SiH2CH3* + H*", "times": "8/3", "rev-vdW-DF2": [0.03, 0.03, 12.7, 12.7, 12.8], "r²SCAN+rVV10": [0.13, 0.13, 11.6, 12.0, 12.3], "optB88-vdW": [-0.03, 0.01, 12.7, 12.7, 12.8], "RPBE": [-0.01, 0.02, 12.6, 12.7, 12.7], "bonds_at_the_saddle": "Si–H 2.31 Å", "log10_prefactor": 13.0}, {"step": "SiH2CH3* → SiHCH3* + H*", "times": "8/3", "rev-vdW-DF2": [-0.3, 0.24, 11.0, 11.4, 11.6], "r²SCAN+rVV10": [-0.38, 0.2, 11.4, 11.7, 11.9], "optB88-vdW": [-0.24, 0.28, 10.5, 11.0, 11.3], "RPBE": [-0.26, 0.29, 10.5, 10.9, 11.3], "bonds_at_the_saddle": "Si–H 2.77 Å", "log10_prefactor": 13.5}, {"step": "MoO2* → MoO* + O*", "rev-vdW-DF2": [0.91, 1.41, -2.4, 0.2, 2.0], "r²SCAN+rVV10": [0.89, 1.49, -3.2, -0.5, 1.5], "optB88-vdW": [0.9, 1.4, -2.3, 0.3, 2.1], "RPBE": [0.95, 1.43, -2.7, 0.0, 1.9], "bonds_at_the_saddle": "Mo–O 3.11 Å", "log10_prefactor": 12.6}, {"step": "SiHCH3* → SiCH3* + H*", "times": "8/3", "note": "Its lowest proposed path had no saddle. Any further barrier is the height of a pose on that path over the lowest one.", "rev-vdW-DF2": [0.13, 0.13, 13.0, 13.1, 13.1], "r²SCAN+rVV10": [0.18, 0.18, 12.5, 12.9, 13.1], "optB88-vdW": [0.12, 0.12, 13.0, 13.1, 13.1], "RPBE": [0.14, 0.14, 12.9, 13.1, 13.1], "log10_prefactor": 14.3}, {"step": "SiCH3* → CH3* + Si*", "times": "8/3", "rev-vdW-DF2": [0.42, 1.05, 1.3, 3.2, 4.5], "r²SCAN+rVV10": [0.52, 1.22, -0.6, 1.7, 3.2], "optB88-vdW": [0.42, 1.06, 1.2, 3.1, 4.5], "RPBE": [0.72, 1.28, -1.1, 1.2, 2.8], "bonds_at_the_saddle": "C–Si 2.33 Å", "log10_prefactor": 12.4}, {"step": "MoO* → Mo(s) + O*, as at a kink, with no saddle by assumption", "reaction_energy_eV": {"rev-vdW-DF2": -1.71, "r²SCAN+rVV10": -1.83, "optB88-vdW": -1.65, "RPBE": -1.53}}, {"step": "CH3* → CH2* + H*", "times": "8/3", "rev-vdW-DF2": [-0.06, 0.48, 9.0, 9.7, 10.2], "r²SCAN+rVV10": [-0.09, 0.56, 8.1, 9.0, 9.6], "optB88-vdW": [-0.01, 0.51, 8.7, 9.5, 10.0], "RPBE": [0.07, 0.54, 8.3, 9.2, 9.8], "bonds_at_the_saddle": "C–H 1.72 Å", "log10_prefactor": 13.9}, {"step": "CH2* → CH* + H*", "times": "8/3", "rev-vdW-DF2": [-0.51, 0.17, 12.0, 12.2, 12.4], "r²SCAN+rVV10": [-0.59, 0.2, 11.7, 12.0, 12.2], "optB88-vdW": [-0.54, 0.18, 11.9, 12.2, 12.3], "RPBE": [-0.41, 0.2, 11.7, 12.0, 12.2], "bonds_at_the_saddle": "C–H 1.58 Å", "log10_prefactor": 13.8}, {"step": "1/2 Mo(s) + Si* → 1/2 MoSi2(s)", "times": "2", "reaction_energy_eV": {"rev-vdW-DF2": -0.36, "r²SCAN+rVV10": -0.43, "optB88-vdW": -0.25, "RPBE": -0.44}}, {"step": "CH* + O* → HCO*", "times": "8/3", "rev-vdW-DF2": [1.37, 1.83, -6.5, -3.1, -0.7], "r²SCAN+rVV10": [1.55, 2.05, -8.9, -5.1, -2.4], "optB88-vdW": [1.41, 1.83, -6.5, -3.1, -0.8], "RPBE": [1.32, 1.79, -6.1, -2.8, -0.5], "bonds_at_the_saddle": "C–O 1.97 Å", "log10_prefactor": 13.0}, {"step": "HCO* → CO* + H*", "times": "8/3", "rev-vdW-DF2": [-0.16, 1.04, 3.6, 5.5, 6.8], "r²SCAN+rVV10": [-0.02, 1.2, 2.0, 4.1, 5.6], "optB88-vdW": [-0.19, 1.05, 3.5, 5.4, 6.7], "RPBE": [-0.45, 0.81, 6.1, 7.5, 8.5], "bonds_at_the_saddle": "C–H 1.16 Å", "log10_prefactor": 14.6}, {"step": "CO* → CO(g)", "times": "8/3", "rev-vdW-DF2": [2.03, 2.03, -5.3, -1.7, 0.8], "r²SCAN+rVV10": [2.08, 2.08, -5.9, -2.2, 0.4], "optB88-vdW": [1.99, 1.99, -4.8, -1.3, 1.1], "RPBE": [1.62, 1.62, -1.0, 1.9, 3.8], "log10_prefactor": 16.2}, {"step": "2 H* → H2*", "times": "8", "rev-vdW-DF2": [-0.14, 0.15, 11.0, 11.3, 11.5], "r²SCAN+rVV10": [-0.21, 0.1, 11.5, 11.7, 11.8], "optB88-vdW": [-0.1, 0.22, 10.3, 10.7, 11.0], "RPBE": [-0.2, 0.11, 11.4, 11.6, 11.8], "bonds_at_the_saddle": "H–H 1.38 Å", "log10_prefactor": 12.6}, {"step": "H2* → H2(g)", "times": "8", "rev-vdW-DF2": [0.61, 0.61, 8.6, 9.6, 10.3], "r²SCAN+rVV10": [0.69, 0.69, 7.7, 8.9, 9.7], "optB88-vdW": [0.55, 0.55, 9.3, 10.1, 10.7], "RPBE": [0.38, 0.38, 11.1, 11.6, 12.0], "log10_prefactor": 15.0}]}]}, "competing_reactions": {"fastest_steps_of_each_reactant_and_ligand": {"MoO2Cl2*": [{"step": "MoO2Cl2* → MoO2Cl* + Cl*, with no saddle by assumption", "values": "as above"}, {"step": "MoO2Cl2* → MoO2Cl* + Cl*", "rev-vdW-DF2": [0.06, 0.29, 10.2, 10.8, 11.1], "r²SCAN+rVV10": [0.14, 0.37, 9.3, 10.0, 10.5], "optB88-vdW": [0.08, 0.31, 10.0, 10.5, 10.9], "RPBE": [-0.08, 0.27, 10.5, 10.9, 11.3], "bonds_at_the_saddle": "Mo–Cl 3.23 Å", "log10_prefactor": 13.3}, {"step": "MoO2Cl2* → MoOCl2* + O*", "values": "as above"}, {"step": "MoO2Cl2* → MoO2Cl2(g)", "rev-vdW-DF2": [3.71, 3.71, -20.1, -13.4, -8.7], "r²SCAN+rVV10": [3.93, 3.93, -22.6, -15.4, -10.4], "optB88-vdW": [3.74, 3.74, -20.5, -13.7, -9.0], "RPBE": [1.93, 1.93, -1.2, 2.2, 4.6], "log10_prefactor": 19.2}], "SiH3CH3*": [{"step": "SiH3CH3* → SiH2CH3* + H*", "values": "as above"}, {"step": "SiH3CH3* → SiH3CH3(g)", "rev-vdW-DF2": [1.36, 1.36, 1.5, 4.0, 5.7], "r²SCAN+rVV10": [1.48, 1.48, 0.3, 3.0, 4.9], "optB88-vdW": [1.22, 1.22, 3.0, 5.3, 6.8], "RPBE": [0.53, 0.53, 10.3, 11.3, 12.0], "log10_prefactor": 16.0}, {"step": "SiH3CH3* → SiH3* + CH3*", "rev-vdW-DF2": [0.5, 1.11, -0.1, 2.0, 3.5], "r²SCAN+rVV10": [0.61, 1.2, -1.1, 1.2, 2.8], "optB88-vdW": [0.45, 1.12, -0.2, 1.9, 3.4], "RPBE": [0.59, 1.21, -1.1, 1.2, 2.7], "bonds_at_the_saddle": "C–Si 2.30 Å", "log10_prefactor": 11.8}]}, "the_precursor_alone": {"about": "One dose and purge of the precursor on the clean face at 400 °C, in rev-vdW-DF2's simulation.", "gases_given_off_less_taken_up_per_nm2": {"MoO2Cl2(g)": -9.1, "SiCl4(g)": 4.1, "MoOCl3(g)": 0.54}, "left_on_each_nm2": {"O*": 17, "SiO*": 0.75}, "doubt": "For its gases to leave at 400 °C, the model's crowding has to weaken their binding: MoOCl3's by at least 1.8 eV. On a real face they may stay, or react in another way.", "one_of_its_routes": "1/2 MoSi2(s) + MoO2Cl2(g) → 1/2 Mo3Si(s) + 1/2 SiCl4(g) + 2 O*", "steps": [{"step": "MoO2Cl2(g) → MoO2Cl2*", "values": "as above"}, {"step": "MoO2Cl2* → MoO2Cl* + Cl*, with no saddle by assumption", "values": "as above"}, {"step": "MoO2Cl* → MoO2* + Cl*", "values": "as above"}, {"step": "MoO2* → MoO* + O*", "values": "as above"}, {"step": "MoO* → Mo(s) + O*, as at a kink, with no saddle by assumption", "values": "as above"}, {"step": "3/5 MoSi2(s) → 1/5 Mo3Si(s) + Si*", "times": "5/6", "reaction_energy_eV": {"rev-vdW-DF2": 0.26, "r²SCAN+rVV10": 0.3, "optB88-vdW": 0.15, "RPBE": 0.34}}, {"step": "5/3 Mo(s) + Si* → 1/3 Mo5Si3(s)", "times": "3/5", "reaction_energy_eV": {"rev-vdW-DF2": -0.68, "optB88-vdW": -0.56, "RPBE": -0.77}}, {"step": "3/4 Mo5Si3(s) → 5/4 Mo3Si(s) + Si*", "times": "4/15", "reaction_energy_eV": {"rev-vdW-DF2": 0.4, "r²SCAN+rVV10": 0.45, "optB88-vdW": 0.32, "RPBE": 0.5}}, {"step": "Cl* + Si* → SiCl*", "times": "1/2", "values": "as above"}, {"step": "SiCl* + Cl* → SiCl2*", "times": "1/2", "values": "as above"}, {"step": "SiCl2* + Cl* → SiCl3*", "times": "1/2", "rev-vdW-DF2": [0.19, 0.24, 10.2, 10.6, 10.9], "r²SCAN+rVV10": [0.36, 0.37, 8.8, 9.5, 10.0], "optB88-vdW": [0.2, 0.2, 10.5, 10.9, 11.2], "RPBE": [0.32, 0.32, 9.3, 10.0, 10.4], "bonds_at_the_saddle": "Si–Cl 2.83 Å", "log10_prefactor": 12.7}, {"step": "SiCl3* + Cl* → SiCl4*", "times": "1/2", "rev-vdW-DF2": [0.75, 4.3, 5.7, 6.7], "r²SCAN+rVV10": [0.47, 0.72, 4.6, 5.9, 6.9], "optB88-vdW": [0.45, 0.73, 4.5, 5.9, 6.9], "RPBE": [0.51, 0.75, 4.3, 5.7, 6.7], "bonds_at_the_saddle": "Si–Cl 4.05 Å", "log10_prefactor": 12.3}, {"step": "SiCl4* → SiCl4(g)", "times": "1/2", "rev-vdW-DF2": [1.82, 1.82, -3.1, 0.2, 2.4], "r²SCAN+rVV10": [1.62, 1.62, -0.9, 1.9, 3.9], "optB88-vdW": [1.85, 1.85, -3.3, -0.1, 2.2], "RPBE": [0.37, 0.37, 12.5, 13.0, 13.1], "log10_prefactor": 16.2}]}, "by_thermodynamics": {"about": "Each reactant's most favourable overall reaction by itself or with the film, whatever its rate, among the calculated solids and this network's gases, by rev-vdW-DF2's free energy at 300 °C.", "MoO2Cl2": {"reaction": "3/2 MoSi2(s) + MoO2Cl2(g) → 1/2 Mo5Si3(s) + SiO2(s) + 1/2 SiCl4(g)", "electronic energy, and free energy at 200, 300 and 400 °C with each gas at 1 bar, in eV": {"rev-vdW-DF2": [-4.23, -3.56, -3.43, -3.3], "r²SCAN+rVV10": [-4.87, -4.19, -4.06, -3.94], "optB88-vdW": [-4.54, -3.86, -3.73, -3.61], "RPBE": [-3.18, -2.5, -2.37, -2.25]}, "agreement": "The functionals agree on the sign at 300 °C, where they differ by up to 1.69 eV, or 50% of its mean size."}, "SiH3CH3": {"reaction": "SiH3CH3(g) → SiC(s) + 3 H2(g)", "electronic energy, and free energy at 200, 300 and 400 °C with each gas at 1 bar, in eV": {"rev-vdW-DF2": [-0.01, -1.2, -1.38, -1.57], "r²SCAN+rVV10": [0.08, -1.11, -1.29, -1.48], "optB88-vdW": [0.03, -1.17, -1.35, -1.53], "RPBE": [0.6, -0.59, -0.77, -0.96]}, "agreement": "The functionals agree on the sign at 300 °C, where they differ by up to 0.61 eV, or 51% of its mean size."}}, "decomposition_in_the_gas": {"method": "Single points in Gaussian bases in our DFT code, on PBE0-D3(BJ) structures, for the single steps that a search with the learned potential OrbMol-v2 found likeliest. Saddles have transition-state theory's rates, and bonds that break without one a ceiling, from rejoining at every collision. The rates are for 10 Pa of the vapour in 100 Pa of N2, and are forward ones alone, so less is lost where the products rejoin. Surfaces, chains and routes of several steps aren't counted, and can be far faster. Against 5 measured rates of silanes' and aluminium alkyls' eliminations at high pressure, the rates were off by a mean factor of 18.1 in ωB97M-V, 19.8 in PBE0-D3(BJ) and 86.0 in r²SCAN-D4. As free-energy barriers, in ωB97M-V, 8 differences between them of over 0.2 eV (0.68 on average) were 29% off, and 100% had the right sign. So ωB97M-V missed our pass mark (tenfold, with differences under 50% off and 85% right in sign). No transition metal's rate was checked, nor the slowing at low pressure. These rates aren't in the simulation.", "MoO2Cl2": {"fastest_at_400_°C": "MoO2Cl2 → MoO2Cl + Cl", "log10 of a ceiling on the calculated channels' forward rate per second at 200, 300 and 400 °C": {"ωB97M-V": [-27.8, -20.4, -15.4], "PBE0-D3(BJ)": [-28.8, -21.3, -16.1], "r²SCAN-D4": [-30.6, -22.7, -17.2], "ωB97M(2)": [-29.0, -21.4, -16.2], "CCSD(T)": [-27.8, -20.5, -15.4]}}, "SiH3CH3": {"fastest_at_400_°C": "SiH3CH3 → SiHCH3 + H2", "doubts": ["This molecule is one of the check's. At 915 °C and high pressure, ωB97M-V's rate for single molecules is 1.8 times too slow."], "log10 of the calculated channels' forward rate per second at 200, 300 and 400 °C": {"ωB97M-V": [-14.1, -9.2, -5.7], "PBE0-D3(BJ)": [-12.9, -8.2, -4.9], "r²SCAN-D4": [-12.6, -7.9, -4.7], "ωB97M(2)": [-15.1, -10.0, -6.4], "CCSD(T)": [-14.6, -9.5, -6.0]}}}}, "simulated_growth": {"about": "Simulated every 25 °C. Growth is the metal's atoms a nm² in the last cycle, and counts from 0.15. It's unlimited, as in chemical vapour deposition, if it's over 30 or if a dose of the precursor by itself still deposits over a quarter as much after 200 to 1,900 s of it, on the shared steps, which lack any traps or routes that this cycle's add. That deposit may then still be changing, by tenfold or more. What one reactant deposits otherwise is named at about that share, and etching is a net loss of the metal. Such rates assume an endless supply of gas. Self-limited growth needn't be saturated, since the cycle may clear the residues that stop a reactant by itself. A window is where growth is self-limited, the metal's share of the deposit is within 9 at.% of the film's, the precursor doesn't go on depositing with its residues, and no foreign solid is named. One is named only if it's favoured at the end of every dose (in unlimited growth, of the precursor's), among the elements and the incomplete set of compounds, nearly all binary, that were calculated. The face also has to hold over one atom a nm² of each of its foreign elements, even if only in whole ligands, so a solid may be favoured within a window too. Of several, the one that gains most for each of its atoms is named, though another may be more stable. Where the cycles swing, and no solid passes that test in all of them, one that passes it in over half of them is named. All four functionals put every checked deposition from a halide, a carbonyl or RuO4 too far uphill, by about half of its enthalpy's mean size, so a lack of growth, or etching, may be false even where they agree.", "doubt": "MoO2Cl or SiO leaves as fast as its vapour pressure in the model allows at 475 and 550 to 600 °C in rev-vdW-DF2; 550 to 650 °C in optB88-vdW; 425 to 475 °C in RPBE. That rate is an upper bound, and the pressure can be several powers of ten off, so any etching, onset or end of growth there is unsure. At 625 °C in optB88-vdW the cycles don't settle, but swing, and their mean is given. Such swings need the model's uniform layer, and may not be real. Whether rev-vdW-DF2 has a window rests on which adsorbates are assumed to crowd each other.", "rev-vdW-DF2": {"outcomes": {"50 to 200 °C": "no growth of MoSi2, with solid C favoured", "225 to 275 °C": "self-limited growth, with solid C favoured", "300 to 350 °C": "no growth of MoSi2, with solid C favoured", "375 to 475 °C": "no growth of MoSi2, with solid SiO2 favoured", "500 to 525 °C": "self-limited growth, off the film's composition, with solid SiO2 favoured", "550 °C": "self-limited growth, off the film's composition, with solid SiO2 favoured; a dose converts or removes nearly all of the main solid within reach, so the amounts may depend on that assumed depth", "575 °C": "self-limited growth, with solid SiO2 favoured; a dose converts or removes nearly all of the main solid within reach, so the amounts may depend on that assumed depth", "600 °C": "self-limited growth, with solid SiO2 favoured", "625 to 650 °C": "no growth of MoSi2, with solid C favoured"}, "°C": [100, 150, 200, 250, 300, 350, 400], "Mo in a cycle": [0, 0, 0.093, 0.68, 0, 0.014, 0], "Si in a cycle": [0, 0, 0.19, 1.4, 0.0072, 0.027, 0], "Mo from the precursor alone": [0, 0, 0.017, 0.01, 0, 0, 0], "still_changing_in_the_last_cycle": "250 to 275 and 475 °C", "earlier_cycles_that_did_grow_where_the_last_doesn't,_if_ten_or_more": {"300 °C": 42, "325 °C": 28}, "where_the_layer_swings_from_cycle_to_cycle_so_that_the_last_ones'_mean_is_given": "500 to 525 and 575 °C", "at_200_°C_where_the_cycles_give_no_growth": {"left_on_each_nm2": {"Si*": 14, "MoO2*": 1.1, "C2*": 1.0, "O*": 0.84}}}, "r²SCAN+rVV10": {"outcomes": {"50 to 200 °C": "no growth of MoSi2, with solid C favoured", "225 to 275 °C": "no growth of MoSi2, with solid SiO2 favoured", "300 to 325 °C": "no growth of MoSi2, with solid C favoured", "350 to 600 °C": "no growth of MoSi2, with solid SiO2 favoured", "625 to 650 °C": "self-limited growth, with solid SiO2 favoured"}, "°C": [100, 150, 200, 250, 300, 350, 400], "Mo in a cycle": [0, 0, 0.012, 0.022, 0.065, 0, 0], "Si in a cycle": [0, 0, 0.024, 0.045, 0.13, 0, 0], "Mo from the precursor alone": [0, 0, 0.01, 0.026, 0, 0, 0], "still_changing_in_the_last_cycle": "200 to 225 and 550 °C", "earlier_cycles_that_did_grow_where_the_last_doesn't,_if_ten_or_more": {"225 °C": 43, "250 °C": 27, "275 °C": 13, "300 °C": 12, "325 °C": 23}, "where_the_layer_swings_from_cycle_to_cycle_so_that_the_last_ones'_mean_is_given": "625 °C", "at_400_°C_where_the_cycles_give_no_growth": {"left_on_each_nm2": {"O*": 17, "SiCH3*": 6.7}}}, "optB88-vdW": {"outcomes": {"50 to 175 °C": "no growth of MoSi2, with solid C favoured", "200 to 250 °C": "self-limited growth, with solid C favoured", "275 to 300 °C": "no growth of MoSi2, with solid C favoured", "325 °C": "self-limited growth, with solid SiC favoured", "350 to 525 °C": "no growth of MoSi2, with solid SiO2 favoured", "550 °C": "self-limited growth, off the film's composition, with solid SiO2 favoured; a dose converts or removes nearly all of the main solid within reach, so the amounts may depend on that assumed depth", "575 °C": "self-limited growth, off the film's composition, with solid SiO2 favoured", "600 °C": "self-limited growth, with solid SiO2 favoured; a dose converts or removes nearly all of the main solid within reach, so the amounts may depend on that assumed depth", "625 °C": "self-limited growth; a dose converts or removes nearly all of the main solid within reach, so the amounts may depend on that assumed depth", "650 °C": "no growth of MoSi2, with solid C favoured"}, "°C": [100, 150, 200, 250, 300, 350, 400], "Mo in a cycle": [0, 0, 0.18, 1.1, 0.043, 0, 0], "Si in a cycle": [0, 0, 0.35, 2.2, 0.087, 0, 0], "Mo from the precursor alone": [0, 0, 0.026, 0, 0, 0, 0], "still_changing_in_the_last_cycle": "250 to 300 and 475 °C", "earlier_cycles_that_did_grow_where_the_last_doesn't,_if_ten_or_more": {"275 °C": 68, "300 °C": 31}, "where_the_layer_swings_from_cycle_to_cycle_so_that_the_last_ones'_mean_is_given": "550 and 600 to 625 °C", "at_175_°C_where_the_cycles_give_no_growth": {"left_on_each_nm2": {"Si*": 14, "MoO2*": 2.2, "O*": 0.73, "MoO2Cl*": 0.6}, "most_limiting_step": "The face is still slowly filling with O, of which the doses remove less than they bring."}}, "RPBE": {"outcomes": {"50 to 100 °C": "no growth of MoSi2, with solid SiO2 favoured", "125 to 275 °C": "no growth of MoSi2, with solid C favoured", "300 to 425 °C": "no growth of MoSi2, with solid SiO2 favoured", "450 °C": "self-limited growth, with solid SiO2 favoured", "475 °C": "self-limited growth, with solid C favoured", "500 to 625 °C": "no growth of MoSi2, with solid C favoured", "650 °C": "etching; a dose converts or removes nearly all of the main solid within reach, so the amounts may depend on that assumed depth"}, "°C": [100, 150, 200, 250, 300, 350, 400], "Mo in a cycle": [0, 0, 0, 0.044, 0.0058, 0, 0.041], "Si in a cycle": [0, 0, 0, 0.087, 0.011, 0, 0.082], "Mo from the precursor alone": [0, 0, 0.027, 0, 0, 0, -0.033], "still_changing_in_the_last_cycle": "250 to 300 °C", "earlier_cycles_that_did_grow_where_the_last_doesn't,_if_ten_or_more": {"300 °C": 49, "325 °C": 17}, "where_the_layer_swings_from_cycle_to_cycle_so_that_the_last_ones'_mean_is_given": "425 to 475 °C", "at_400_°C_where_the_cycles_give_no_growth": {"left_on_each_nm2": {"Si*": 14, "O*": 4.4, "C2*": 3.7}}}, "rev-vdW-DF2, if every adsorbate crowds every other": {"50 to 75 °C": "no growth of MoSi2, with solid SiO2 favoured", "100 to 225 °C": "no growth of MoSi2, with solid C favoured", "250 °C": "self-limited growth, with solid C favoured", "275 °C": "no growth of MoSi2", "425 °C": "self-limited growth, with solid C favoured", "450 to 475 °C": "no growth of MoSi2, with solid SiO2 favoured", "500 to 575 °C": "self-limited growth, with solid C favoured", "600 to 650 °C": "no growth of MoSi2, with solid C favoured"}, "rev-vdW-DF2, if a metal atom can join or leave the film with one halogen, as at a kink": {"50 to 175 °C": "no growth of MoSi2, with solid C favoured", "200 to 250 °C": "self-limited growth, with solid C favoured", "275 to 325 °C": "no growth of MoSi2, with solid C favoured", "350 °C": "self-limited growth, with solid SiO2 favoured", "375 to 450 °C": "no growth of MoSi2, with solid SiO2 favoured", "475 °C": "self-limited growth, with solid C favoured", "500 to 525 °C": "self-limited growth, off the film's composition, with solid SiO2 favoured", "550 °C": "self-limited growth, off the film's composition, with solid SiO2 favoured; a dose converts or removes nearly all of the main solid within reach, so the amounts may depend on that assumed depth", "575 °C": "self-limited growth, with solid SiO2 favoured; a dose converts or removes nearly all of the main solid within reach, so the amounts may depend on that assumed depth", "600 °C": "self-limited growth, with solid SiO2 favoured", "625 to 650 °C": "no growth of MoSi2, with solid C favoured"}}, "one_simulated_cycle": {"about": "Cycle 100 of rev-vdW-DF2's simulation at 250 °C, on each nm². Only the largest amounts are given.", "doses": [{"dose": "MoO2Cl2", "gases_given_off_less_taken_up": {"MoO2Cl2(g)": -1.4, "CO(g)": 0.68, "MoOCl3(g)": 0.39, "H2(g)": 0.27, "SiCl2(g)": 0.14, "SiHCl3(g)": 0.14, "SiCl4(g)": 0.015}, "left_after_its_purge": {"Si*": 12, "C2*": 3.5, "O*": 0.99, "SiO*": 0.47, "MoO2*": 0.35, "MoOCl*": 0.23}, "change_in_solids": {"MoSi2(s)": 0.32}}, {"dose": "SiH3CH3", "gases_given_off_less_taken_up": {"H2(g)": 4.9, "SiH3CH3(g)": -1.8, "CO(g)": 1.1, "MoO2Cl2(g)": 0.35, "SiCl2(g)": 0.12}, "left_after_its_purge": {"Si*": 14, "C2*": 3.5, "O*": 0.81, "CH*": 0.72, "MoO2*": 0.12, "MoOCl*": 0.093}, "change_in_solids": {"MoSi2(s)": 0.36}}], "atoms_still_piling_up_in_each_cycle": {"C": 0.011}}, "simulated_window_up_to_400_°C": {"rev-vdW-DF2": "none", "r²SCAN+rVV10": "none", "optB88-vdW": "none", "RPBE": "none", "agreement": "No functional has one.", "rev-vdW-DF2, if every adsorbate crowds every other": "300 to 400 °C", "rev-vdW-DF2, if a metal atom can join or leave the film with one halogen, as at a kink": "none", "self-limited growth, without the window's other conditions": {"rev-vdW-DF2": "225 to 275 °C", "r²SCAN+rVV10": "none", "optB88-vdW": "200 to 250 and 325 °C", "RPBE": "none"}}}